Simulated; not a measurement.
{"formula": "CdP2", "space_group": "I4_122", "property": "lattice thermal conductivity", "of": {"temperature_K": 600}, "method": {"name": "the phonons' Boltzmann equation with three-phonon, four-phonon and isotope scattering, and wave-like tunnelling between branches, on forces from r²SCAN", "program": "The DFT code, phono3py 4.13 and FourPhonon 1.3, with our own scripts for the force constants", "known_error": "In our test of r²SCAN near 300 K on 44 crystals that are bonded in three dimensions, it lay typically 13% above single crystals' measured values and 50% above polycrystals', and one in ten was off by a factor of 2."}, "notes": ["The conductivity is a mean over directions, for the perfect lattice as it is at 0 K, whether or not that survives to this temperature.", "The force constants were fitted to the forces in 156 randomly displaced supercells, with Born charges found by perturbation theory with r²SCAN.", "The strongest bonds set the cubic forces' share, which says little of a loosely held atom.", "The carriers' medians are weighted by the heat that each mode carries, and that of the free path needn't be the product of the other two. These medians follow whichever modes still carry the heat, so more scattering can raise them.", "Branches are counted from the lowest at each wavevector.", "The phonons' mesh has 2,106 wavevectors, and a listed mode's share of the heat is that of all its equivalent wavevectors together. The modes nearest Γ also stand for the longer waves that the mesh misses, so their shares, and those of the lowest frequencies, depend on the mesh. The four-phonon rates are sampled at random, so the lifetime and share of a mode that is scattered mostly that way can be far off.", "Tunnelling between branches is in the conductivity, and is left out of the shares of the heat and of the medians.", "Wavevectors q are in the reciprocal axes of the conventional cell. After ≡ comes the shortest equivalent one."], "structure": {"cell": {"a": 7.75, "c": 4.481}, "sites": [["Cd", "4a", 0, 0, 0], ["P", "8f", 0.4234, 0.25, 0.125]], "relaxed_in": "r²SCAN", "starting_structure": "a calculated one from the Alexandria database"}, "values": {"conductivity_W_per_m_K": 2.4, "conductivity_by_axis_W_per_m_K": {"a": 2.0, "b": 2.0, "c": 3.3}, "isotopically_pure_conductivity_W_per_m_K": 2.4, "conductivity_in_100_nm_grains_W_per_m_K": 1.6, "conductivity_by_axis_within_one_100_nm_grain_W_per_m_K": {"a": 1.2, "b": 1.2, "c": 2.3}, "frequency_below_which_heat_is_carried_in_100_nm_grains_cm-1": {"50%": 49, "90%": 135}, "percent_of_heat_by_the_lowest_three_branches_in_100_nm_grains": 67, "lattice_thermal_diffusivity_mm2_per_s": 1.4, "isochoric_heat_capacity_MJ_per_m3_K": 1.79, "heat_carriers": {"median_free_path_nm": 42, "median_speed_km_per_s": 2.4, "median_lifetime_ps": 15, "percent_of_heat_capacity_that_carries_half_the_heat": 0.54}, "frequency_below_which_heat_is_carried_cm-1": {"50%": 36, "90%": 113}, "percent_of_heat_by_frequency_cm-1": {"0 to 20": 20, "20 to 40": 37, "40 to 60": 15, "60 to 80": 8, "80 to 100": 7, "100 to 120": 5, "120 to 140": 2, "140 to 160": 1, "over 160": 5}, "percent_of_heat_by_branch": {"1": 34, "2": 19, "3": 25, "4": 4, "5": 5, "6": 5, "7 to 18": 7}, "modes_that_carry_the_most_heat": [{"branch": 1, "at": "q = (1/9, 0, 1/13)", "equivalent_wavevectors": 8, "frequency_cm-1": 17, "speed_km_per_s": 2.5, "lifetime_ps": 110, "percent_of_heat": 5.7}, {"branch": 3, "at": "q = (1/9, 0, 0)", "equivalent_wavevectors": 4, "frequency_cm-1": 18, "speed_km_per_s": 3.8, "lifetime_ps": 90, "percent_of_heat": 5.4}, {"branch": 1, "at": "q = (1/9, 0, 0)", "equivalent_wavevectors": 4, "frequency_cm-1": 14, "speed_km_per_s": 2.9, "lifetime_ps": 97, "percent_of_heat": 3.6}, {"branch": 3, "at": "q = (1/9, 0, 1/13)", "equivalent_wavevectors": 8, "frequency_cm-1": 37, "speed_km_per_s": 4.7, "lifetime_ps": 15, "percent_of_heat": 2.9}, {"branch": 2, "at": "q = (1/9, 1/9, 1/13)", "equivalent_wavevectors": 8, "frequency_cm-1": 23, "speed_km_per_s": 2.4, "lifetime_ps": 63, "percent_of_heat": 2.7}, {"branch": 3, "at": "q = (0, 0, 1/13)", "equivalent_wavevectors": 2, "frequency_cm-1": 30, "speed_km_per_s": 5.1, "lifetime_ps": 39, "percent_of_heat": 2.7}, {"branch": 1, "at": "q = (2/9, 1/9, 0)", "equivalent_wavevectors": 8, "frequency_cm-1": 21, "speed_km_per_s": 2.9, "lifetime_ps": 49, "percent_of_heat": 2.6}, {"branch": 1, "at": "q = (2/9, 0, 1/13)", "equivalent_wavevectors": 8, "frequency_cm-1": 25, "speed_km_per_s": 2.2, "lifetime_ps": 64, "percent_of_heat": 2.0}], "heat_capacity_weighted_anharmonic_linewidth_percent_of_frequency": 3.5, "cubic_forces_at_classical_thermal_displacements_percent_of_harmonic": 22, "four_phonon_percent_of_heat_carrying_phonons_scattering": 16, "tunnelling_percent_of_conductivity": 5}, "ground_state": {"method": "r²SCAN", "program": "dft", "energy_above_hull_meV_per_atom": 20, "magnetic_order": "none"}, "notes_on_the_results": {"notes": ["The conductivity would be 19% higher without four-phonon scattering, and 1% lower in the relaxation-time approximation.", "Our own correction for the longest sound waves, which phono3py's mesh samples poorly, gives 13% of the conductivity.", "The grains' walls are taken to scatter every phonon. The conductivity in grains includes 0.11 W/(m K) of tunnelling, which was calculated again with the walls' scattering added to the modes' widths. The values by axis within one grain include tunnelling.", "Tunnelling isn't calculated again for the mean values without four-phonon scattering and with one isotope of each element, but is held at 0.11 W/(m K).", "By the fitted force constants, the lowest optical mode at Γ is 66 cm⁻¹, moving the atoms mostly perpendicular to c, with 76% of its kinetic energy on Cd and 24% on P; and the lowest mode of the waves that double the cell, at the zone-boundary point q = (0, 0, 1) ≡ (1, 0, 0), is 32 cm⁻¹, moving the atoms mostly perpendicular to c, with 94% of its kinetic energy on Cd. Under 40 cm⁻¹ the fit can be off by tens of cm⁻¹, and can hide a weak instability. A mode can be low because its atoms are heavy, so these shares needn't show which atom is held most loosely.", "A separate calculation of its harmonic spectrum, by frozen waves, found no imaginary mode at its own wavevectors.", "The remaining notes are on the crystal's structure and ground state.", "The crystal lies 20 meV per atom above another structure of this formula, one from the Materials Project in space group P4_12_12.", "At its size, the gap in r²SCAN is typically 20 to 40% too narrow, by our tests, and can be under half the real one."]}, "run_times": {"this_property": ["Drawing of randomly displaced supercells: 1 s on 4 vCPUs (AMD EPYC).", "r²SCAN single point, 158 runs: from 8 s (18 atoms, 12 k-points) to 28 s (30 atoms, 12 k-points) on 4 vCPUs (AMD EPYC), summing to 46 min.", "r²SCAN single point, 2 runs (30 atoms, 3×3×3 k-mesh): 14 s each on 16 vCPUs (AMD EPYC).", "r²SCAN DFPT permittivity and Born charges with their ground state (6 atoms, 108 k-points, 9×9×9 k-mesh for the density and further k-points of its own for the field's response): 62 s on 4 vCPUs (AMD EPYC).", "phono3py and FourPhonon, phonon Boltzmann transport with three-phonon scattering and randomly sampled four-phonon processes, after a fit of force constants to given forces (6 atoms, 2,106 three-phonon q-points): 2.6 min on 16 vCPUs (AMD EPYC).", "Together these used 3.9 vCPU-hours."]}}